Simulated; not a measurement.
{"formula": "Sr3Ni2Ge4", "space_group": "C2/m", "property": "electric field gradients and quadrupole couplings", "method": {"name": "r²SCAN", "program": "our DFT code", "known_error": "In our tests on 74 crystals, 83 quadrupole couplings of various elements lay typically 10% from the measured ones, and within 25% four times in five, though small ones can be far off."}, "notes": ["The gradients are for atoms at rest. Vzz is the tensor's principal value of largest size. A coupling is the size of eQVzz/h, for the isotope's tabulated quadrupole moment Q (Stone, IAEA, INDC(NDS)-0833, 2021). A site's number counts its element's sites in the structure's order.", "The gradient at Ni is less sure than the known error says. In our repeats of gradients over 0.3 × 10²¹ V/m² that passed our other checks, our DFT code's and VASP's sizes differed by over a quarter at 17 of 48 sites of Ni and 12 of 44 of Ir, against 4% of all others."], "caution": "Some of these results are doubtful; see the notes after them.", "values": {"sites": {"Sr1": {"Vzz_1e21_V_per_m2": -3.47, "asymmetry": 0.77, "isotope": "87Sr", "quadrupole_coupling_size_MHz": 25.6, "highest_NQR_line_MHz": 4.05}, "Sr2": {"Vzz_1e21_V_per_m2": -3.46, "asymmetry": 0.03, "isotope": "87Sr", "quadrupole_coupling_size_MHz": 25.5, "highest_NQR_line_MHz": 4.26}, "Ni": {"Vzz_1e21_V_per_m2": -1.6, "asymmetry": 0.64, "isotope": "61Ni", "quadrupole_coupling_size_MHz": 6.26, "highest_NQR_line_MHz": 3.34}, "Ge1": {"Vzz_1e21_V_per_m2": -6.78, "asymmetry": 0.75, "Vzz_axis": "along b", "isotope": "73Ge", "quadrupole_coupling_size_MHz": 32.1, "highest_NQR_line_MHz": 5.11}, "Ge2": {"Vzz_1e21_V_per_m2": 6.86, "asymmetry": 0.33, "Vzz_axis": "along b", "isotope": "73Ge", "quadrupole_coupling_size_MHz": 32.5, "highest_NQR_line_MHz": 5.38}}}, "structure": {"cell": {"a": 11.949, "b": 4.031, "c": 8.701, "beta": 95.05}, "sites": [["Sr", "2a", 0, 0, 0], ["Sr", "4i", 0.3347, 0, 0.3378], ["Ni", "4i", 0.3904, 0, 0.7213], ["Ge", "4i", 0.058, 0, 0.3811], ["Ge", "4i", 0.2833, 0, 0.9307]], "relaxed_in": "r²SCAN", "starting_structure": "a calculated one from the Alexandria database"}, "ground_state": {"method": "r²SCAN", "program": "our DFT code", "energy_above_hull_meV_per_atom": 30, "magnetic_order": "none"}, "notes_on_the_results": {"notes": ["By Löwdin's projections, Ge1's p orbital along the axis of Vzz holds 1.05 electrons, and the two across it 1.02 each on average; Ge2's p orbital along the axis of Vzz holds 0.86 electrons, and the two across it 1.07 each on average. These counts move charge from anions to cations, so they compare only between sites with like neighbours, and to about 0.03 electron. In our tests such counts followed large changes of a gradient, but not always those of about 10%.", "At Sr1, Sr2 and Ni, a coarser mesh of k-points may change the gradient by up to a quarter, or by 0.04 × 10²¹ V/m² where it is small."]}, "run_times": {"this_property": ["Our DFT code, r²SCAN single point with electric field gradients, 2 runs (9 atoms): 41 s (960 k-points) and 52 s (1,920 k-points) on 16 vCPUs (Intel Xeon).", "Our DFT code, r²SCAN single point (9 atoms, 432 k-points): 38 s on 16 vCPUs (Intel Xeon).", "Together these used 35 vCPU-minutes."]}}